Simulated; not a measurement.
{"formula": "BaO", "space_group": "Fm-3m", "property": "the optical frequencies, with the atoms that move in each", "method": {"name": "lattice dynamics at Γ, starting from the crystal as relaxed in LAK", "program": "VASP 6.6.1", "run_in": "LAK", "as_run": ["VASP calculated the vibrations at Γ from displacements in LAK, for the relaxed crystal."], "in_general": "The harmonic frequencies at the zone centre of the primitive cell are calculated in the ground state's own method and magnetic order, for a metal or an insulator. They leave out the longitudinal shift, anharmonicity and the rest of the zone, so they can't show that a crystal is stable. Against 15 or more crystals' measurements, r²SCAN's and HSE06's highest frequency was typically 2 or 3% off, more if soft. Our DFT code gives the force constants, or VASP the forces on displaced atoms, from which our own scripts take them. The scripts impose the crystal's symmetry and the acoustic sum rule, and find the modes."}, "notes": ["VASP calculated the vibrations at Γ from displacements in LAK, for the relaxed crystal."], "values": {"lowest_optical_vibration_at_Γ_in_cm⁻¹": 107, "highest_vibration_at_Γ_without_the_longitudinal_shift_in_cm⁻¹": 107}, "structure": {"cell": {"a": 5.604}, "sites": [["Ba", "4a", 0, 0, 0], ["O", "4b", 0.5, 0.5, 0.5]], "relaxed_in": "LAK", "starting_structure": "a measured one from the Crystallography Open Database"}, "notes_on_the_results": {"notes": ["Optical vibrations at Γ in cm⁻¹: 107 (×3). Its kinetic energy is 90% O and 10% Ba. In a polar crystal these are the transverse frequencies.", "Each element's frequency in cm⁻¹, if one of its atoms moved in every primitive cell, all in step, with the other atoms held, as a root mean square over sites and directions: Ba 34 and O 101. That leaves out the forces between an atom and its own copies, the nearest 4.0 Å away, so an atom that moved alone could be far faster. The root mean square of all the frequencies at Γ, with the three acoustic ones as zero, is 75 cm⁻¹."]}, "run_times": {"this_calculation": ["VASP, LAK forces in one displaced cell for Γ phonons, 2 runs (2 atoms, 7×7×7 k-mesh): 22 to 28 s each on 16 vCPUs (AMD EPYC)."]}}